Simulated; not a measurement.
{"formula": "Mg2IrPd", "space_group": "Fm-3m", "property": "Bader charges", "method": {"name": "r²SCAN, with Bader's analysis of the density", "program": "our DFT code", "known_error": "In our tests on over 100 crystals, our DFT code's and VASP's mean charges of an element differed by 0.01 e in the median, and by about 0.3 e at most, in perchlorates, where our DFT code's match a calculation with all the electrons."}, "notes": ["A Bader charge is not an oxidation state: in a salt it's usually smaller, and in an alloy it also counts how the atoms share the space.", "Our own script averages the atoms' charges, and gives any maximum of the density on a bond between two like atoms of a non-metal or metalloid to those atoms.", "Electrons between the atoms, as in an electride, count as an atom's unless the density has a maximum there.", "The values leave out spin–orbit coupling."], "values": {"mean_charges_e": {"Mg": 1.6, "Ir": -2.02, "Pd": -1.18}, "mean_basin_volumes_Å3": {"Mg": 5.1, "Ir": 27.9, "Pd": 22.2}}, "structure": {"cell": {"a": 6.225}, "sites": [["Mg", "8c", 0.25, 0.25, 0.25], ["Ir", "4a", 0, 0, 0], ["Pd", "4b", 0.5, 0.5, 0.5]], "relaxed_in": "r²SCAN", "starting_structure": "a calculated one from the Alexandria database"}, "ground_state": {"method": "r²SCAN", "program": "our DFT code", "energy_above_hull_meV_per_atom": 39, "magnetic_order": "none"}, "run_times": {"this_property": ["Our DFT code, r²SCAN single point with Bader charges (4 atoms, 15×15×15 k-mesh): 12 s on 4 vCPUs (Intel Xeon)."]}}